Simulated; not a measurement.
{"formula": "RbTaI6", "space_group": "F-43m", "property": "band gap", "method": {"name": "HSE06, without phonons or spin–orbit coupling, but for the values that name the coupling", "program": "dft", "known_error": "We have no test on such crystals, and in our tests on other compounds of early transition metals HSE06 was usually wider than the measured gap, mostly an edge of absorption, by 0.4 to 1.0 eV."}, "notes": ["The change that spin–orbit coupling makes to the gap is from HSE06 made self-consistent with it."], "caution": "The crystal's structure or ground state is in some doubt; see the notes after the results.", "values": {"band_gap_eV": 1.58, "gap_type": "indirect, but nearly direct", "valence_top_at": "Γ", "conduction_bottom_at": "X", "least_direct_gap_eV": 1.59, "least_direct_gap_at": "X", "band_gap_with_spin_orbit_eV": 1.36, "gap_type_with_spin_orbit": "direct, or nearly so", "least_direct_gap_with_spin_orbit_eV": 1.36}, "structure": {"cell": {"a": 11.304}, "sites": [["Rb", "4a", 0, 0, 0], ["Ta", "4c", 0.25, 0.25, 0.25], ["I", "24g", 0.0066, 0.25, 0.25]], "relaxed_in": "r²SCAN+rVV10", "starting_structure": "a calculated one, made by putting other elements into a structure from the Materials Project or the Crystallography Open Database and relaxing it with the learned potential PET-OMat"}, "ground_state": {"method": "r²SCAN+rVV10", "program": "dft", "energy_above_hull_meV_per_atom": 43, "band_gap_eV": 1.03, "band_gap_with_spin_orbit_eV": 0.84, "magnetic_order": "none"}, "notes_on_the_results": {"notes": ["The remaining notes are on the crystal's structure and ground state.", "The crystal lies 43 meV per atom above another structure of this formula, one built by analogy with a form of CsTaI₆, in space group C2/c."]}, "run_times": {"this_property": ["HSE06 single point, 2 runs (8 atoms): 9 s (16 k-points) and 25 s (4×4×4 k-mesh) on 16 vCPUs (Intel Xeon).", "HSE06+SOC single point (8 atoms, 16 k-points): 50 s on 16 vCPUs (Intel Xeon).", "Together these used 22 vCPU-minutes."]}}